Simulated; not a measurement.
{"material": "amorphous SiO₂/largely crystalline HfO₂ with an oxide layer of 50% Ce and 50% Ge", "family": "dipole layers between amorphous silica and largely crystalline hafnia", "design": {"dopant": "Ge", "codopant": "Ce", "share": 50}, "added_cations_1e14_per_cm2": {"Ce": 3.63, "Ge": 3.63}, "method": "Learned potentials made this structure. NEP89 quenched the two films, and PET-MAD relaxed them, and then, with every mass set to 25 u, melted the middle of the stack at 5000 K, held it at 3200 K for 4.5 ps, cooled it to 1400 K in 9 ps and then to 100 K, and relaxed it. r²SCAN at 500 eV (PAW, Γ point, dipole correction) then relaxed it for up to 12 steps, towards 0.12 eV/Å. Atoms tagged 0 stayed where the potentials put them, and those tagged 2 moved as one body. The undoped stacks' and crystalline oxides' values were calculated beforehand in the DFT code, with the same PAW files. A threshold shift is the vacuum step of a blank, which is the same stack with a layer of HfO₂, less this stack's.", "check_against_measurements": "This method missed its check: for six elements, differences between mean shifts were 0.32 V off, where 0.25 was allowed and predicting no change gives 0.44. That supports a large change's direction, and not its size. The other quantities are unchecked. No measured shift was compared for Ce. No measured shift was compared for Ge.", "limits": "There is no silicon channel, gate metal or fixed charge, and the layer was put at the interface by hand. The potentials have no explicit long-range electrostatics. PET-MAD's energies favour large dipoles more than r²SCAN's do, so it probably exaggerates differences between layers. The slab's free faces can set its gap. The melt's height is fixed by an assumed volume for each oxide, which the added thickness mostly repeats.", "note": "This is one small glass. Its step scatters from glass to glass by 0.6 to 1.2 V, depending on the layer, so only the mean of many is a prediction. A state's shares are as the DFT code divides it among the atoms, and another division would give other shares.", "zero_of_the_shifts": "The blank only adds HfO₂ to HfO₂, which should shift nothing, yet its vacuum step lies 0.26 ± 0.05 V from that of the stack with no layer, for an unknown cause. So the zero of these shifts is unsure by about that much, and those from the blank were mostly more negative than the measured ones.", "threshold_shift_of_all_cells_V": {"mean": -0.392, "standard_error": 0.061, "cells": 122, "mean_from_the_stack_with_no_layer": -0.126}, "r2SCAN": {"vacuum_step_hafnia_less_silica_eV": -1.164, "slab_gap_eV": 1.048, "highest_filled_state_shares": {"O": 0.95, "Si": 0.0, "Hf": 0.04, "Ge": 0.0, "Ce": 0.0}, "lowest_empty_state_shares": {"O": 0.04, "Si": 0.0, "Hf": 0.0, "Ge": 0.0, "Ce": 0.96}, "threshold_shift_V": -0.356, "largest_force_left_eV_per_angstrom": 0.119, "dopants": {"Ce": {"effective_coordination_number": 4.29, "oxygen_bond_angstrom": 2.192, "share_of_its_oxygens_on_Si": 0.19, "share_of_its_oxygens_on_Hf": 0.56}, "Ge": {"effective_coordination_number": 4.18, "oxygen_bond_angstrom": 1.785, "share_of_its_oxygens_on_Si": 0.13, "share_of_its_oxygens_on_Hf": 0.6}}, "Si_O_Si_bridges": 48, "oxygens_on_one_Si": 2, "O_O_bonds": 0}, "structure_from_the_learned_potentials": {"cell_angstrom": [10.5, 10.5, 30.0], "elements": "O Si O Si O O O Si O O Si Si O O Si Si O Si O Si O O O O O O Si O O Si Si O Si O O O O O O O O O Si O Si Si Si Si O O O O O O O O Si Si O O O O Si Si O O Si O O O O Si O O Hf O Hf O O O O O O O Hf Hf O Hf O O O O O O O O O O O Hf O Hf O O O Hf Hf O Hf O Hf O O O O Hf O O O O O Hf Hf Hf O Hf O Hf O O O O O Hf Hf O Hf Hf Hf O Hf O Hf O Ge O O Ge O O O O Ce O O O O Ce Ge Ce O Ge O O O O Ce O", "tags": "100110101110011100010110001110011100100000011001011110001000101100111110121121111111111222122111222222212111222122212121222111112221211222211122111111111111111111111111", "positions_angstrom": [[7.246, 9.937, 11.173], [8.084, 5.656, 6.916], [2.458, 1.23, 8.113], [0.588, 1.611, 12.179], [4.045, 6.016, 10.216], [4.621, 7.228, 5.821], [2.508, 3.094, 10.157], [8.967, 0.831, 7.501], [1.746, 3.356, 17.104], [6.595, 6.514, 12.692], [2.935, 3.348, 11.694], [7.81, 8.662, 7.118], [7.625, 8.585, 8.751], [8.379, 6.771, 10.84], [3.091, 6.261, 11.488], [6.59, 9.169, 9.911], [8.011, 5.58, 8.545], [2.859, 3.557, 6.083], [8.404, 7.239, 6.589], [8.212, 6.645, 12.45], [5.014, 1.647, 7.559], [8.826, 7.961, 13.088], [9.904, 2.758, 12.384], [6.356, 9.006, 6.486], [0.539, 3.223, 8.281], [4.599, 8.04, 8.285], [5.948, 2.5, 11.546], [9.293, 4.356, 10.445], [8.858, 5.201, 12.886], [5.016, 5.669, 6.235], [3.93, 6.607, 8.711], [8.238, 10.363, 13.495], [1.227, 7.392, 9.529], [2.584, 4.881, 12.133], [9.648, 1.973, 6.552], [4.716, 5.544, 7.813], [0.842, 0.981, 10.709], [10.43, 6.488, 9.269], [6.643, 5.344, 6.151], [5.637, 10.237, 9.074], [2.336, 6.854, 8.469], [2.965, 3.714, 7.695], [6.07, 1.26, 8.706], [5.937, 1.156, 12.399], [5.55, 7.642, 12.209], [10.417, 3.417, 6.762], [4.815, 8.59, 6.755], [9.618, 9.525, 13.047], [9.85, 0.458, 8.795], [9.924, 9.483, 11.376], [5.806, 8.969, 13.061], [1.975, 2.387, 12.603], [1.81, 7.15, 11.055], [3.967, 4.629, 5.488], [7.546, 1.38, 8.059], [0.984, 8.976, 9.36], [6.738, 10.3, 12.809], [3.644, 0.997, 6.97], [3.87, 9.921, 6.54], [9.304, 4.615, 6.532], [4.527, 3.212, 11.915], [1.226, 3.705, 5.78], [9.044, 5.803, 9.751], [8.814, 3.881, 11.923], [8.76, 9.914, 6.713], [3.258, 1.998, 5.724], [0.085, 10.18, 10.043], [4.002, 7.106, 12.574], [5.952, 2.265, 9.95], [8.943, 6.655, 15.993], [0.176, 0.496, 13.259], [2.073, 2.758, 8.647], [3.25, 8.028, 18.864], [3.328, 9.072, 22.69], [3.519, 2.086, 17.174], [8.496, 5.133, 20.228], [1.576, 7.958, 22.975], [8.499, 2.52, 20.868], [1.495, 2.477, 20.848], [2.806, 5.42, 18.463], [0.944, 7.574, 16.389], [0.212, 5.336, 18.498], [5.159, 2.34, 20.915], [1.625, 10.493, 20.752], [3.395, 1.24, 20.419], [1.272, 5.517, 16.755], [8.544, 7.714, 20.8], [10.326, 0.045, 24.078], [8.575, 4.142, 24.504], [5.074, 4.142, 24.512], [8.252, 2.514, 15.313], [8.578, 1.337, 24.453], [1.578, 9.396, 24.502], [1.602, 5.251, 20.676], [7.369, 2.296, 18.679], [0.037, 8.901, 14.41], [10.325, 9.072, 22.689], [8.575, 9.394, 24.504], [5.075, 6.585, 24.454], [3.327, 5.292, 24.08], [10.323, 1.295, 22.493], [3.328, 0.042, 24.081], [1.573, 6.586, 24.447], [8.55, 10.483, 20.592], [1.572, 1.338, 24.45], [10.258, 1.203, 20.41], [10.368, 6.384, 20.299], [2.943, 0.213, 18.492], [6.826, 0.043, 24.08], [3.328, 3.822, 22.689], [8.574, 2.707, 22.978], [10.143, 2.842, 19.046], [6.822, 3.823, 22.691], [3.328, 1.296, 22.498], [5.076, 9.393, 24.507], [1.528, 3.8, 19.249], [6.82, 6.546, 22.498], [0.373, 4.622, 15.265], [6.823, 9.074, 22.688], [5.124, 7.584, 20.855], [10.326, 6.545, 22.494], [8.574, 7.958, 22.978], [6.824, 5.291, 24.082], [1.554, 9.221, 19.273], [5.254, 5.614, 19.3], [8.734, 9.109, 19.054], [8.045, 4.575, 17.688], [3.332, 6.525, 20.245], [1.579, 4.144, 24.504], [3.327, 6.546, 22.496], [5.079, 1.336, 24.456], [3.115, 6.101, 15.934], [8.577, 6.584, 24.448], [4.549, 5.375, 17.298], [6.806, 6.484, 20.35], [10.327, 3.82, 22.689], [5.076, 7.955, 22.979], [1.578, 2.707, 22.977], [10.327, 5.292, 24.077], [3.087, 1.254, 15.408], [6.8, 1.148, 20.307], [6.096, 6.333, 16.5], [5.075, 2.705, 22.981], [6.824, 1.297, 22.496], [8.492, 3.61, 19.191], [5.154, 0.796, 17.028], [5.008, 10.464, 20.176], [4.36, 0.041, 15.119], [4.723, 3.568, 16.745], [7.481, 7.337, 18.55], [3.324, 9.669, 13.853], [7.024, 10.185, 18.574], [4.918, 9.438, 18.263], [6.051, 0.27, 14.678], [10.034, 1.123, 16.417], [4.105, 9.029, 16.146], [3.301, 2.759, 19.109], [0.106, 2.549, 15.301], [7.702, 6.195, 17.142], [2.648, 8.018, 14.727], [10.424, 7.897, 18.974], [9.83, 8.192, 15.888], [10.392, 10.392, 18.858], [8.836, 9.241, 16.862], [5.698, 7.996, 10.631], [7.284, 3.344, 11.913], [7.627, 1.025, 16.374], [1.621, 7.748, 20.815]]}, "structure_after_r2SCAN": {"cell_angstrom": [10.5, 10.5, 30.0], "elements": "O Si O Si O O O Si O O Si Si O O Si Si O Si O Si O O O O O O Si O O Si Si O Si O O O O O O O O O Si O Si Si Si Si O O O O O O O O Si Si O O O O Si Si O O Si O O O O Si O O Hf O Hf O O O O O O O Hf Hf O Hf O O O O O O O O O O O Hf O Hf O O O Hf Hf O Hf O Hf O O O O Hf O O O O O Hf Hf Hf O Hf O Hf O O O O O Hf Hf O Hf Hf Hf O Hf O Hf O Ge O O Ge O O O O Ce O O O O Ce Ge Ce O Ge O O O O Ce O", "tags": "100110101110011100010110001110011100100000011001011110001000101100111110121121111111111222122111222222212111222122212121222111112221211222211122111111111111111111111111", "positions_angstrom": [[7.296, 9.927, 11.152], [8.084, 5.656, 6.916], [2.458, 1.23, 8.113], [0.623, 1.639, 12.124], [4.065, 6.008, 10.207], [4.621, 7.228, 5.821], [2.518, 3.117, 10.149], [8.967, 0.831, 7.501], [1.971, 3.525, 16.819], [6.633, 6.522, 12.696], [2.964, 3.368, 11.68], [7.81, 8.662, 7.118], [7.625, 8.585, 8.751], [8.395, 6.782, 10.842], [3.116, 6.271, 11.471], [6.604, 9.177, 9.902], [8.011, 5.58, 8.545], [2.859, 3.557, 6.083], [8.404, 7.239, 6.589], [8.253, 6.663, 12.455], [5.014, 1.647, 7.559], [8.864, 7.992, 13.074], [9.951, 2.796, 12.345], [6.356, 9.006, 6.486], [0.539, 3.223, 8.281], [4.599, 8.04, 8.285], [5.966, 2.512, 11.509], [9.278, 4.356, 10.428], [8.892, 5.21, 12.874], [5.016, 5.669, 6.235], [3.93, 6.607, 8.711], [8.314, 10.394, 13.437], [1.227, 7.394, 9.525], [2.619, 4.899, 12.13], [9.648, 1.973, 6.552], [4.716, 5.544, 7.813], [0.883, 1.004, 10.659], [10.43, 6.488, 9.269], [6.643, 5.344, 6.151], [5.637, 10.237, 9.074], [2.336, 6.854, 8.469], [2.965, 3.714, 7.695], [6.07, 1.26, 8.706], [5.927, 1.123, 12.284], [5.604, 7.649, 12.194], [10.417, 3.417, 6.762], [4.815, 8.59, 6.755], [9.683, 9.556, 12.966], [9.85, 0.458, 8.795], [9.95, 9.49, 11.319], [5.868, 8.971, 13.05], [1.993, 2.416, 12.585], [1.832, 7.159, 11.048], [3.967, 4.629, 5.488], [7.546, 1.38, 8.059], [0.984, 8.976, 9.36], [6.798, 10.321, 12.782], [3.644, 0.997, 6.97], [3.87, 9.921, 6.54], [9.304, 4.615, 6.532], [4.552, 3.224, 11.898], [1.226, 3.705, 5.78], [9.042, 5.809, 9.749], [8.819, 3.892, 11.911], [8.76, 9.914, 6.713], [3.258, 1.998, 5.724], [0.115, 10.199, 10.012], [4.044, 7.126, 12.538], [5.97, 2.308, 9.913], [9.241, 6.729, 15.797], [0.209, 0.529, 13.187], [2.073, 2.758, 8.647], [3.548, 8.167, 18.569], [3.616, 9.184, 22.402], [3.79, 2.279, 16.875], [8.768, 5.243, 19.955], [1.863, 8.07, 22.688], [8.768, 2.639, 20.583], [1.79, 2.59, 20.558], [3.086, 5.561, 18.173], [1.208, 7.745, 16.219], [0.484, 5.477, 18.24], [5.438, 2.472, 20.614], [1.902, 10.607, 20.479], [3.667, 1.376, 20.13], [1.553, 5.653, 16.522], [8.813, 7.834, 20.522], [10.614, 0.157, 23.79], [8.862, 4.254, 24.216], [5.361, 4.254, 24.224], [8.379, 2.709, 14.988], [8.865, 1.449, 24.165], [1.866, 9.508, 24.214], [1.894, 5.37, 20.401], [7.635, 2.41, 18.409], [0.238, 8.892, 14.191], [10.613, 9.184, 22.401], [8.862, 9.506, 24.216], [5.363, 6.697, 24.167], [3.615, 5.404, 23.792], [10.61, 1.407, 22.206], [3.616, 0.154, 23.793], [1.86, 6.698, 24.159], [8.832, 10.612, 20.318], [1.859, 1.45, 24.163], [10.545, 1.318, 20.128], [10.648, 6.511, 20.024], [3.191, 0.35, 18.215], [7.114, 0.155, 23.793], [3.616, 3.934, 22.402], [8.862, 2.819, 22.69], [10.428, 2.984, 18.797], [7.11, 3.935, 22.403], [3.615, 1.408, 22.21], [5.364, 9.505, 24.22], [1.809, 3.931, 18.982], [7.108, 6.658, 22.211], [0.633, 4.861, 14.995], [7.111, 9.186, 22.4], [5.404, 7.685, 20.573], [10.613, 6.657, 22.206], [8.862, 8.07, 22.69], [7.112, 5.403, 23.794], [1.832, 9.347, 18.995], [5.556, 5.763, 18.962], [9.005, 9.236, 18.795], [8.354, 4.651, 17.4], [3.623, 6.665, 19.954], [1.866, 4.256, 24.216], [3.615, 6.658, 22.209], [5.367, 1.448, 24.169], [3.357, 6.322, 15.654], [8.865, 6.696, 24.16], [4.82, 5.558, 16.992], [7.094, 6.592, 20.078], [10.614, 3.932, 22.401], [5.363, 8.067, 22.692], [1.865, 2.819, 22.689], [10.614, 5.404, 23.79], [3.343, 1.447, 15.11], [7.061, 1.252, 20.031], [6.395, 6.476, 16.212], [5.362, 2.817, 22.693], [7.112, 1.409, 22.209], [8.769, 3.719, 18.935], [5.431, 1.049, 16.943], [5.261, 10.579, 19.91], [4.422, 0.155, 14.679], [4.96, 3.765, 16.404], [7.787, 7.431, 18.289], [3.365, 9.817, 13.475], [7.284, 10.288, 18.321], [5.158, 9.634, 17.953], [6.161, 0.341, 14.525], [10.023, 1.426, 16.314], [4.159, 9.259, 15.826], [3.575, 2.902, 18.811], [0.132, 2.828, 15.091], [7.972, 6.281, 16.909], [2.755, 8.17, 14.521], [10.697, 8.028, 18.716], [10.058, 8.279, 15.712], [10.673, 10.517, 18.583], [9.075, 9.363, 16.624], [5.723, 7.997, 10.62], [7.297, 3.339, 11.922], [7.791, 1.239, 16.174], [1.919, 7.866, 20.518]]}, "run_times": ["melt and quench of 2 cells with the learned potential PET-MAD, 64 runs (168 atoms): 2,917 to 5,629 s each on 4 vCPUs (AMD EPYC, Intel Xeon).", "r²SCAN relaxation, 128 runs (168 atoms): 474 to 12,619 s each on 16 vCPUs (AMD EPYC, Intel Xeon).", "HSE06 single point, 4 runs (168 atoms): 518 to 1,249 s each on 16 vCPUs (AMD EPYC, Intel Xeon)."]}